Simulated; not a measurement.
{"formula": "Ba2HgS5", "space_group": "Pnma", "property": "relaxed structure and ground state", "method": {"name": "PBE+D3", "program": "dft", "in_general": "The crystal is relaxed with density functional theory in a plane-wave PAW code, using PBE+D3, with spin. That is PBE, a GGA functional, with the D3(BJ) correction for dispersion forces. DFT starts from a learned potential's guess (PET-MAD or PET-OMat) where that lies near the starting structure, and from the starting structure too where the guess goes far. A few collinear magnetic orders are tried wherever a moment survives, and the relaxation keeps the starting symmetry unless such an order lowers it. All this is at 0 K, for perfectly ordered crystals, without zero-point energy, spin–orbit coupling or a Hubbard U."}, "structure": {"cell": {"a": 12.15, "b": 8.573, "c": 8.311}, "sites": [["Ba", "8d", 0.1882, 0.0067, 0.144], ["Hg", "4c", 0.4916, 0.25, 0.9843], ["S", "4c", 0.1787, 0.25, 0.4441], ["S", "4c", 0.304, 0.25, 0.9096], ["S", "4c", 0.4732, 0.25, 0.4322], ["S", "8d", 0.0679, 0.5482, 0.804]], "relaxed_in": "PBE+D3", "starting_structure": "a measured one from the Crystallography Open Database", "before_relaxation": {"space_group": "Pnma", "cell": {"a": 12.19, "b": 8.677, "c": 8.371}, "sites": [["Ba", "8d", 0.1895, 0.0067, 0.1435], ["Hg", "4c", 0.491, 0.25, 0.9878], ["S", "4c", 0.177, 0.25, 0.4436], ["S", "4c", 0.3062, 0.25, 0.9091], ["S", "4c", 0.4736, 0.25, 0.4327], ["S", "8d", 0.0674, 0.5513, 0.8046]]}}, "values": {"volume_Å3_per_atom": 27.05, "density_g_per_cm3": 4.88, "formation_energy_eV_per_atom": -1.24, "band_gap_eV": 1.63, "least_direct_gap_eV": 1.63, "magnetic_order": "none"}, "measured": ["Measured at an unlisted temperature: a = 12.190 Å, b = 8.677 Å and c = 8.371 Å (Islam et al., Inorganic Chemistry, 2014; COD 4338118). The relaxed volume is 2.2% smaller. In the measured cell, the relaxed fractional coordinates put every atom within 0.03 Å of its measured place."], "notes_on_the_results": {"notes": ["Relaxed Ba₂HgS₅: space group Pnma, 32 atoms in the primitive cell, 27.05 Å³ per atom, 4.88 g/cm³", "Neighbours: Ba has 9 S at 3.12 to 3.43 Å. Hg has 4 S (1 at 2.35, 1 at 2.36 and 2 at 3.25 Å, the nearest two 179° apart) [HgS₄, with angles of 64, 90 and 179°; 3 more S at 3.62 to 3.73 Å]. S1 has 1 Hg at 2.35 Å and 4 Ba (2 at 3.20 and 2 at 3.25 Å). S2 has 1 Hg at 2.36 Å and 4 Ba (2 at 3.12 and 2 at 3.18 Å). S3 has 2 S at 2.09 Å (112° apart) and 4 Ba (2 at 3.40 and 2 at 3.43 Å). S4 has 1 S at 2.09 Å, 3 Ba (1 at 3.16, 1 at 3.22 and 1 at 3.27 Å) and 1 Hg at 3.25 Å.", "Formation energy: −1.240 eV per atom, from bcc Ba (space group Im-3m), bcc Hg (space group Im-3m; PBE+D3 puts this form 10 meV per atom lower than α-Hg) and orthorhombic S₈ (space group Fddd).", "Magnetism: no moments survive from a start with parallel spins.", "Band gap (PBE+D3): 1.63 eV, direct, at a point near k = (0, 0, 0.42). Here k is in the reciprocal axes of the conventional cell."]}, "run_times": {"this_calculation": ["The learned potential PET-MAD, first guess at the structure, which DFT may not use (32 atoms): 11 s on 4 vCPUs (AMD EPYC).", "PBE+D3 single point (32 atoms, 18 k-points, spin-polarised): 90 s on 4 vCPUs (Intel Xeon).", "PBE+D3 single point (32 atoms, 75 k-points): 11 s on 16 vCPUs (AMD EPYC).", "PBE+D3 relaxation (32 atoms, 18 k-points, 6 steps): 17 s on 16 vCPUs (Intel Xeon).", "PBE+D3 single point with band energies, 2 runs (32 atoms, 18 k-points): 10 s (bands at 10 k-points) and 28 s (bands at 48 k-points) on 16 vCPUs.", "PBE+D3 single point with band energies (32 atoms, 18 k-points, bands at 7 k-points): 42 s on 4 vCPUs (Intel Xeon).", "s-dftd3, D3 dispersion energies at several volumes (32 atoms): 2 s on 4 vCPUs (AMD EPYC).", "Together these used 27 vCPU-minutes."]}}